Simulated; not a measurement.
{"material": "monolayer BiOBr on ZrC(100)", "family": "contacts to monolayer semiconductors", "design": {"channel": "BiOBr", "contact": "ZrC", "face": null}, "system": "monolayer BiOBr on ZrC(100)", "channel": "BiOBr", "contact": "ZrC", "contact_structure": "rock salt", "contact_face": "(100)", "method": "One unstrained sheet on a slab of the contact, relaxed in r²SCAN+rVV10 by our DFT code, with 0.1 eV of Gaussian smearing, from a structure that the learned potential PET-MAD had chosen and relaxed. The Fermi level and the electrostatic potential are from r²SCAN+rVV10 single points in our DFT code. The work of separation is from r²SCAN+rVV10 single points on the whole and its two parts, in our DFT code. The free sheet's HSE06 band edges, from our DFT code, with spin–orbit shifts from HSE06 runs with and without the coupling in our DFT code, are placed by the electrostatic potential at the sheet's innermost atoms. The values are the cells' weighted mean. The check against measurements used spin–orbit shifts from r²SCAN+rVV10 in VASP, and wasn't repeated with the shifts that are used here.", "check_against_measurements": {"summary": "Against published spectra of 18 monolayers on clean conductors (such as those of Bruix et al.), hole barriers were 0.20 eV off (root mean square, and 0.64 at worst), and the change from one channel to another 0.13 eV off, while three monolayer transistors' electron barriers (Xing et al. and Liu et al.) were 0.16 to 0.63 eV under the calculated ones. The change from one contact to another is much less sure: in those spectra it was 0.23 eV off, no better than predicting no change (0.20), and in devices, mostly of thicker flakes that were calculated as one sheet, it was 0.34 eV off against 0.42, a gain that rests on one laboratory's series, with only 5 of 14 large calculated changes measured at half their size or more. One more measured contact gave no result, as its relaxation didn't settle. A later comparison, with one spectrum each of MoSSe, WSSe, PtTe₂, phosphorene, arsenene and PbI₂ (such as that of Sakano et al.), was worse: their hole barriers were 0.38 eV off (0.73 for phosphorene), and a change of channel 0.41 eV, against 0.73 for predicting none. Beyond those, only the dichalcogenides of Mo and W, PtSe₂, InSe and GaSe were compared. The other properties, the metallic compounds and most of the other contacts weren't.", "properties": {"electron barrier": {"bar": "missed, with an error of 0.23 eV in a change of contact in spectra, against 0.20 for predicting no change, though it met the bar in devices and, over all the spectra, for a change of channel", "least_change_taken_as_resolved": "0.45 eV"}, "hole barrier": {"bar": "missed, with an error of 0.23 eV in a change of contact in spectra, against 0.20 for predicting no change, though it met the bar in devices and, over all the spectra, for a change of channel", "least_change_taken_as_resolved": "0.45 eV"}}, "failed": {"a barrier's change between two contacts, against spectra": "an error in a change of 0.23 eV, against a bar of 0.40 and 0.20 for predicting no change, though it beat that against devices"}}, "limits": "This is an ideal, clean and static contact to an undoped sheet, unlike a metal that is evaporated straight onto one. The free sheet's edges are moved rigidly, which leaves out the contact's screening of the gap and the mixing of their states. Barriers read from transistors can be far lower. Only pure Fe, Co and Ni have spin, and no charge density wave is looked for, though a contact's free top layer can relax into one. The sheet can shift one thin slab's work function by up to about 0.3 eV.", "caution": "Some of these results are doubtful; see the notes after them.", "definitions": "The electron barrier is the sheet's conduction edge less the Fermi level, and the hole barrier the Fermi level less its valence edge. The spacing is between the two facing planes of atoms. The work of separation parts the two without letting either relax.", "free_sheet": {"structure": "matlockite type", "lattice_A": [3.898, 3.898], "ionisation_energy_eV": 7.879, "electron_affinity_eV": 4.886}, "values": {"electron_barrier_eV": -0.557, "hole_barrier_eV": 3.551, "work_function_of_slab_underside_eV": 3.943, "vacuum_level_change_on_adding_sheet_eV": 0.427, "rigid_work_of_separation_J_per_m2": 0.388, "spacing_between_outer_planes_A": 3.232}, "cells": [{"contact_thickness": "4 planes", "contact_strains": [-0.0246, -0.0246], "area_A2": 136.78, "weight": 0.5, "values": {"electron_barrier_eV": -0.611, "hole_barrier_eV": 3.605, "work_function_of_slab_underside_eV": 3.847, "vacuum_level_change_on_adding_sheet_eV": 0.467, "rigid_work_of_separation_J_per_m2": 0.398, "spacing_between_outer_planes_A": 3.224}, "largest_force_eV_per_A": 0.028, "structure_from_learned_potential": {"cell_A": [[11.695, 0.0, 0.0], [0.0, 11.695, 0.0], [0.0, 0.0, 30.057]], "symbols": ["Bi", "Br", "Bi", "O", "O", "Br", "Bi", "Br", "Bi", "O", "O", "Br", "Bi", "Br", "Bi", "O", "O", "Br", "Bi", "Br", "Bi", "O", "O", "Br", "Bi", "Br", "Bi", "O", "O", "Br", "Bi", "Br", "Bi", "O", "O", "Br", "Bi", "Br", "Bi", "O", "O", "Br", "Bi", "Br", "Bi", "O", "O", "Br", "Bi", "Br", "Bi", "O", "O", "Br", "Zr", "Zr", "Zr", "Zr", "Zr", "Zr", "Zr", "Zr", "Zr", "Zr", "Zr", "Zr", "Zr", "C", "C", "C", "C", "C", "C", "C", "C", "C", "C", "C", "C", "C", "Zr", "Zr", "Zr", "Zr", "Zr", "Zr", "Zr", "Zr", "Zr", "Zr", "Zr", "Zr", "Zr", "C", "C", "C", "C", "C", "C", "C", "C", "C", "C", "C", "C", "C", "Zr", "Zr", "Zr", "Zr", "Zr", "Zr", "Zr", "Zr", "Zr", "Zr", "Zr", "Zr", "Zr", "C", "C", "C", "C", "C", "C", "C", "C", "C", "C", "C", "C", "C", "Zr", "Zr", "Zr", "Zr", "Zr", "Zr", "Zr", "Zr", "Zr", "Zr", "Zr", "Zr", "Zr", "C", "C", "C", "C", "C", "C", "C", "C", "C", "C", "C", "C", "C"], "positions_A": [[6.348, 11.399, 21.431], [8.286, 13.36, 23.03], [8.302, 13.335, 18.926], [6.355, 13.341, 20.122], [8.303, 11.416, 20.164], [6.47, 11.345, 17.203], [6.344, 15.289, 21.404], [8.268, 17.226, 23.032], [8.3, 17.249, 18.933], [6.334, 17.239, 20.133], [8.294, 15.299, 20.129], [6.338, 15.297, 17.201], [6.342, 19.185, 21.439], [8.284, 21.148, 23.045], [8.297, 21.142, 18.959], [6.347, 21.138, 20.18], [8.281, 19.19, 20.172], [6.233, 19.228, 17.213], [10.247, 11.402, 21.453], [12.204, 13.351, 23.044], [12.195, 13.338, 18.955], [10.244, 13.355, 20.164], [12.208, 11.402, 20.204], [10.407, 11.45, 17.311], [10.237, 15.293, 21.438], [12.187, 17.219, 23.049], [12.186, 17.242, 18.962], [10.219, 17.247, 20.174], [12.191, 15.288, 20.181], [10.278, 15.413, 17.211], [10.235, 19.193, 21.46], [12.199, 21.143, 23.057], [12.192, 21.135, 18.975], [10.235, 21.151, 20.21], [12.18, 19.177, 20.213], [10.191, 19.342, 17.328], [14.152, 11.391, 21.449], [16.112, 13.345, 23.026], [16.084, 13.334, 18.922], [14.166, 13.333, 20.16], [16.107, 11.39, 20.158], [14.21, 11.223, 17.306], [14.147, 15.286, 21.435], [16.097, 17.209, 23.03], [16.082, 17.247, 18.931], [14.141, 17.224, 20.17], [16.091, 15.277, 20.125], [14.087, 15.175, 17.205], [14.141, 19.18, 21.456], [16.108, 21.131, 23.044], [16.089, 21.131, 18.956], [14.156, 21.123, 20.206], [16.085, 19.164, 20.17], [13.988, 19.122, 17.328], [0.911, 7.193, 14.088], [2.701, 9.904, 14.092], [-0.011, -0.001, 14.091], [1.803, 2.699, 14.112], [3.603, 5.394, 14.056], [5.401, 8.091, 14.111], [7.195, 10.797, 14.116], [4.499, 0.9, 14.054], [6.298, 3.595, 14.139], [8.097, 6.29, 14.056], [9.895, 8.983, 14.088], [8.993, 1.796, 14.054], [10.792, 4.492, 14.115], [7.66, 8.555, 14.083], [9.43, 11.242, 14.066], [6.751, 1.358, 14.072], [8.542, 4.052, 14.073], [10.353, 6.73, 14.067], [0.453, 9.448, 14.101], [2.244, 0.47, 14.065], [11.254, 2.24, 14.083], [1.346, 4.959, 14.085], [3.169, 7.656, 14.066], [4.941, 10.342, 14.084], [4.059, 3.149, 14.072], [5.848, 5.841, 14.073], [10.346, 6.747, 11.752], [0.45, 9.446, 11.752], [9.446, 11.246, 11.752], [11.246, 2.249, 11.752], [1.35, 4.948, 11.752], [3.149, 7.647, 11.752], [4.948, 10.346, 11.752], [2.249, 0.45, 11.752], [4.048, 3.149, 11.752], [5.848, 5.848, 11.752], [7.647, 8.547, 11.752], [6.747, 1.35, 11.752], [8.547, 4.048, 11.752], [5.398, 8.097, 11.778], [7.197, 10.796, 11.778], [4.498, 0.9, 11.778], [6.298, 3.599, 11.778], [8.097, 6.298, 11.778], [9.896, 8.996, 11.778], [11.695, 0.0, 11.778], [8.996, 1.799, 11.778], [10.796, 4.498, 11.778], [0.9, 7.197, 11.778], [2.699, 9.896, 11.778], [1.799, 2.699, 11.778], [3.599, 5.398, 11.778], [8.097, 6.298, 9.406], [9.896, 8.996, 9.406], [7.197, 10.796, 9.406], [8.996, 1.799, 9.406], [10.796, 4.498, 9.406], [0.9, 7.197, 9.406], [2.699, 9.896, 9.406], [0.0, 0.0, 9.406], [1.799, 2.699, 9.406], [3.599, 5.398, 9.406], [5.398, 8.097, 9.406], [4.498, 0.9, 9.406], [6.298, 3.599, 9.406], [3.149, 7.647, 9.358], [4.948, 10.346, 9.358], [2.249, 0.45, 9.358], [4.048, 3.149, 9.358], [5.848, 5.848, 9.358], [7.647, 8.547, 9.358], [9.446, 11.246, 9.358], [6.747, 1.35, 9.358], [8.547, 4.048, 9.358], [10.346, 6.747, 9.358], [0.45, 9.446, 9.358], [11.246, 2.249, 9.358], [1.35, 4.948, 9.358], [5.848, 5.848, 7.077], [7.647, 8.547, 7.077], [4.948, 10.346, 7.077], [6.747, 1.35, 7.077], [8.547, 4.048, 7.077], [10.346, 6.747, 7.077], [0.45, 9.446, 7.077], [9.446, 11.246, 7.077], [11.246, 2.249, 7.077], [1.35, 4.948, 7.077], [3.149, 7.647, 7.077], [2.249, 0.45, 7.077], [4.048, 3.149, 7.077], [0.9, 7.197, 7.0], [2.699, 9.896, 7.0], [0.0, 11.695, 7.0], [1.799, 2.699, 7.0], [3.599, 5.398, 7.0], [5.398, 8.097, 7.0], [7.197, 10.796, 7.0], [4.498, 0.9, 7.0], [6.298, 3.599, 7.0], [8.097, 6.298, 7.0], [9.896, 8.996, 7.0], [8.996, 1.799, 7.0], [10.796, 4.498, 7.0]]}, "structure_after_dft": {"cell_A": [[11.695, 0.0, 0.0], [0.0, 11.695, 0.0], [0.0, 0.0, 30.057]], "symbols": ["Bi", "Br", "Bi", "O", "O", "Br", "Bi", "Br", "Bi", "O", "O", "Br", "Bi", "Br", "Bi", "O", "O", "Br", "Bi", "Br", "Bi", "O", "O", "Br", "Bi", "Br", "Bi", "O", "O", "Br", "Bi", "Br", "Bi", "O", "O", "Br", "Bi", "Br", "Bi", "O", "O", "Br", "Bi", "Br", "Bi", "O", "O", "Br", "Bi", "Br", "Bi", "O", "O", "Br", "Zr", "Zr", "Zr", "Zr", "Zr", "Zr", "Zr", "Zr", "Zr", "Zr", "Zr", "Zr", "Zr", "C", "C", "C", "C", "C", "C", "C", "C", "C", "C", "C", "C", "C", "Zr", "Zr", "Zr", "Zr", "Zr", "Zr", "Zr", "Zr", "Zr", "Zr", "Zr", "Zr", "Zr", "C", "C", "C", "C", "C", "C", "C", "C", "C", "C", "C", "C", "C", "Zr", "Zr", "Zr", "Zr", "Zr", "Zr", "Zr", "Zr", "Zr", "Zr", "Zr", "Zr", "Zr", "C", "C", "C", "C", "C", "C", "C", "C", "C", "C", "C", "C", "C", "Zr", "Zr", "Zr", "Zr", "Zr", "Zr", "Zr", "Zr", "Zr", "Zr", "Zr", "Zr", "Zr", "C", "C", "C", "C", "C", "C", "C", "C", "C", "C", "C", "C", "C"], "positions_A": [[6.346, 11.392, 21.428], [8.288, 13.35, 23.005], [8.292, 13.33, 18.932], [6.352, 13.342, 20.144], [8.3, 11.406, 20.165], [6.415, 11.356, 17.273], [6.346, 15.289, 21.417], [8.277, 17.229, 23.006], [8.307, 17.236, 18.933], [6.339, 17.236, 20.149], [8.292, 15.295, 20.146], [6.339, 15.29, 17.245], [6.345, 19.188, 21.43], [8.287, 21.142, 23.013], [8.295, 21.132, 18.94], [6.347, 21.137, 20.179], [8.284, 19.188, 20.168], [6.278, 19.216, 17.278], [10.246, 11.394, 21.434], [12.197, 13.354, 23.013], [12.188, 13.34, 18.939], [10.243, 13.352, 20.165], [12.202, 11.4, 20.191], [10.341, 11.425, 17.329], [10.245, 15.291, 21.429], [12.185, 17.233, 23.014], [12.199, 17.24, 18.94], [10.228, 17.244, 20.169], [12.192, 15.29, 20.178], [10.271, 15.362, 17.274], [10.244, 19.191, 21.436], [12.194, 21.145, 23.021], [12.192, 21.138, 18.945], [10.237, 21.146, 20.193], [12.185, 19.182, 20.195], [10.215, 19.28, 17.339], [14.144, 11.39, 21.434], [16.106, 13.343, 23.004], [16.08, 13.345, 18.931], [14.157, 13.336, 20.166], [16.103, 11.392, 20.165], [14.18, 11.297, 17.332], [14.143, 15.291, 21.428], [16.096, 17.222, 23.006], [16.097, 17.252, 18.933], [14.143, 17.229, 20.168], [16.093, 15.282, 20.147], [14.107, 15.226, 17.277], [14.141, 19.188, 21.435], [16.105, 21.136, 23.014], [16.09, 21.143, 18.94], [14.151, 21.13, 20.194], [16.087, 19.174, 20.17], [14.055, 19.155, 17.344], [0.905, 7.196, 14.065], [2.7, 9.902, 14.068], [-0.006, 0.001, 14.068], [1.804, 2.701, 14.08], [3.599, 5.399, 14.043], [5.4, 8.092, 14.08], [7.195, 10.801, 14.083], [4.497, 0.9, 14.042], [6.298, 3.598, 14.104], [8.098, 6.297, 14.042], [9.895, 8.991, 14.066], [8.996, 1.798, 14.041], [10.791, 4.496, 14.082], [7.657, 8.551, 14.091], [9.433, 11.243, 14.07], [6.75, 1.353, 14.082], [8.544, 4.052, 14.083], [10.348, 6.735, 14.069], [0.45, 9.446, 14.108], [2.246, 0.462, 14.07], [11.25, 2.239, 14.09], [1.346, 4.958, 14.092], [3.161, 7.65, 14.069], [4.938, 10.342, 14.092], [4.053, 3.145, 14.082], [5.844, 5.844, 14.083], [10.346, 6.747, 11.74], [0.45, 9.446, 11.74], [9.446, 11.246, 11.74], [11.246, 2.249, 11.74], [1.35, 4.948, 11.74], [3.149, 7.647, 11.74], [4.948, 10.346, 11.74], [2.249, 0.45, 11.74], [4.048, 3.149, 11.74], [5.848, 5.848, 11.74], [7.647, 8.547, 11.74], [6.747, 1.35, 11.74], [8.547, 4.048, 11.74], [5.398, 8.097, 11.758], [7.197, 10.796, 11.758], [4.498, 0.9, 11.758], [6.298, 3.599, 11.758], [8.097, 6.298, 11.758], [9.896, 8.996, 11.758], [11.695, 0.0, 11.758], [8.996, 1.799, 11.758], [10.796, 4.498, 11.758], [0.9, 7.197, 11.758], [2.699, 9.896, 11.758], [1.799, 2.699, 11.758], [3.599, 5.398, 11.758], [8.097, 6.298, 9.388], [9.896, 8.996, 9.388], [7.197, 10.796, 9.388], [8.996, 1.799, 9.388], [10.796, 4.498, 9.388], [0.9, 7.197, 9.388], [2.699, 9.896, 9.388], [0.0, 0.0, 9.388], [1.799, 2.699, 9.388], [3.599, 5.398, 9.388], [5.398, 8.097, 9.388], [4.498, 0.9, 9.388], [6.298, 3.599, 9.388], [3.149, 7.647, 9.355], [4.948, 10.346, 9.355], [2.249, 0.45, 9.355], [4.048, 3.149, 9.355], [5.848, 5.848, 9.355], [7.647, 8.547, 9.355], [9.446, 11.246, 9.355], [6.747, 1.35, 9.355], [8.547, 4.048, 9.355], [10.346, 6.747, 9.355], [0.45, 9.446, 9.355], [11.246, 2.249, 9.355], [1.35, 4.948, 9.355], [5.848, 5.848, 7.07], [7.647, 8.547, 7.07], [4.948, 10.346, 7.07], [6.747, 1.35, 7.07], [8.547, 4.048, 7.07], [10.346, 6.747, 7.07], [0.45, 9.446, 7.07], [9.446, 11.246, 7.07], [11.246, 2.249, 7.07], [1.35, 4.948, 7.07], [3.149, 7.647, 7.07], [2.249, 0.45, 7.07], [4.048, 3.149, 7.07], [0.9, 7.197, 7.015], [2.699, 9.896, 7.015], [0.0, 11.695, 7.015], [1.799, 2.699, 7.015], [3.599, 5.398, 7.015], [5.398, 8.097, 7.015], [7.197, 10.796, 7.015], [4.498, 0.9, 7.015], [6.298, 3.599, 7.015], [8.097, 6.298, 7.015], [9.896, 8.996, 7.015], [8.996, 1.799, 7.015], [10.796, 4.498, 7.015]]}}, {"contact_thickness": "5 planes", "contact_strains": [-0.0246, -0.0246], "area_A2": 136.78, "weight": 0.5, "values": {"electron_barrier_eV": -0.503, "hole_barrier_eV": 3.497, "work_function_of_slab_underside_eV": 4.039, "vacuum_level_change_on_adding_sheet_eV": 0.388, "rigid_work_of_separation_J_per_m2": 0.378, "spacing_between_outer_planes_A": 3.239}, "largest_force_eV_per_A": 0.024, "structure_from_learned_potential": {"cell_A": [[11.695, 0.0, 0.0], [0.0, 11.695, 0.0], [0.0, 0.0, 32.44]], "symbols": ["Bi", "Br", "Bi", "O", "O", "Br", "Bi", "Br", "Bi", "O", "O", "Br", "Bi", "Br", "Bi", "O", "O", "Br", "Bi", "Br", "Bi", "O", "O", "Br", "Bi", "Br", "Bi", "O", "O", "Br", "Bi", "Br", "Bi", "O", "O", "Br", "Bi", "Br", "Bi", "O", "O", "Br", "Bi", "Br", "Bi", "O", "O", "Br", "Bi", "Br", "Bi", "O", "O", "Br", "Zr", "Zr", "Zr", "Zr", "Zr", "Zr", "Zr", "Zr", "Zr", "Zr", "Zr", "Zr", "Zr", "C", "C", "C", "C", "C", "C", "C", "C", "C", "C", "C", "C", "C", "Zr", "Zr", "Zr", "Zr", "Zr", "Zr", "Zr", "Zr", "Zr", "Zr", "Zr", "Zr", "Zr", "C", "C", "C", "C", "C", "C", "C", "C", "C", "C", "C", "C", "C", "Zr", "Zr", "Zr", "Zr", "Zr", "Zr", "Zr", "Zr", "Zr", "Zr", "Zr", "Zr", "Zr", "C", "C", "C", "C", "C", "C", "C", "C", "C", "C", "C", "C", "C", "Zr", "Zr", "Zr", "Zr", "Zr", "Zr", "Zr", "Zr", "Zr", "Zr", "Zr", "Zr", "Zr", "C", "C", "C", "C", "C", "C", "C", "C", "C", "C", "C", "C", "C", "Zr", "Zr", "Zr", "Zr", "Zr", "Zr", "Zr", "Zr", "Zr", "Zr", "Zr", "Zr", "Zr", "C", "C", "C", "C", "C", "C", "C", "C", "C", "C", "C", "C", "C"], "positions_A": [[0.084, -0.061, 23.794], [2.01, 1.878, 25.418], [2.039, 1.897, 21.317], [0.073, 1.887, 22.523], [2.032, -0.052, 22.517], [0.062, -0.047, 19.587], [0.082, 3.835, 23.823], [2.026, 5.8, 25.428], [2.035, 5.79, 21.339], [0.087, 5.787, 22.563], [2.021, 3.841, 22.554], [-0.018, 3.881, 19.604], [0.088, 7.742, 23.816], [2.024, 9.7, 25.414], [2.04, 9.681, 21.31], [0.094, 9.686, 22.51], [2.042, 7.76, 22.544], [0.208, 7.695, 19.59], [3.976, -0.058, 23.823], [5.922, 1.872, 25.431], [5.926, 1.889, 21.345], [3.959, 1.894, 22.558], [5.93, -0.064, 22.568], [4.002, 0.066, 19.599], [3.975, 3.843, 23.838], [5.936, 5.788, 25.44], [5.932, 5.786, 21.356], [3.976, 5.802, 22.588], [5.921, 3.827, 22.594], [3.939, 3.984, 19.724], [3.985, 7.745, 23.834], [5.939, 9.691, 25.431], [5.934, 9.683, 21.34], [3.982, 9.699, 22.547], [5.948, 7.747, 22.586], [4.15, 7.796, 19.686], [7.884, -0.065, 23.824], [9.836, 1.86, 25.419], [9.822, 1.894, 21.32], [7.88, 1.871, 22.559], [9.828, -0.074, 22.518], [7.812, -0.171, 19.594], [7.879, 3.83, 23.84], [9.85, 5.782, 25.43], [9.827, 5.78, 21.34], [7.896, 5.774, 22.591], [9.825, 3.814, 22.557], [7.741, 3.767, 19.72], [7.891, 7.734, 23.836], [9.855, 9.683, 25.415], [9.822, 9.68, 21.312], [7.903, 9.677, 22.549], [9.845, 7.736, 22.544], [7.953, 7.571, 19.683], [0.897, 7.197, 16.5], [2.696, 9.893, 16.436], [0.0, -0.004, 16.519], [1.799, 2.692, 16.438], [3.598, 5.385, 16.466], [5.387, 8.094, 16.473], [7.201, 10.795, 16.494], [4.495, 0.893, 16.494], [6.307, 3.594, 16.467], [8.099, 6.305, 16.476], [9.896, 8.997, 16.435], [9.0, 1.796, 16.437], [10.799, 4.492, 16.488], [7.642, 8.566, 16.454], [9.458, 11.246, 16.458], [6.744, 1.36, 16.473], [8.567, 4.058, 16.452], [10.34, 6.743, 16.47], [0.453, 9.453, 16.459], [2.245, 0.453, 16.461], [11.245, 2.242, 16.46], [1.362, 4.956, 16.47], [3.132, 7.644, 16.453], [4.957, 10.336, 16.468], [4.055, 3.132, 16.452], [5.851, 5.848, 16.487], [10.346, 6.747, 14.131], [0.45, 9.446, 14.131], [9.446, 11.246, 14.131], [11.246, 2.249, 14.131], [1.35, 4.948, 14.131], [3.149, 7.647, 14.131], [4.948, 10.346, 14.131], [2.249, 0.45, 14.131], [4.048, 3.149, 14.131], [5.848, 5.848, 14.131], [7.647, 8.547, 14.131], [6.747, 1.35, 14.131], [8.547, 4.048, 14.131], [5.398, 8.097, 14.161], [7.197, 10.796, 14.161], [4.498, 0.9, 14.161], [6.298, 3.599, 14.161], [8.097, 6.298, 14.161], [9.896, 8.996, 14.161], [11.695, 0.0, 14.161], [8.996, 1.799, 14.161], [10.796, 4.498, 14.161], [0.9, 7.197, 14.161], [2.699, 9.896, 14.161], [1.799, 2.699, 14.161], [3.599, 5.398, 14.161], [8.097, 6.298, 11.765], [9.896, 8.996, 11.765], [7.197, 10.796, 11.765], [8.996, 1.799, 11.765], [10.796, 4.498, 11.765], [0.9, 7.197, 11.765], [2.699, 9.896, 11.765], [0.0, 0.0, 11.765], [1.799, 2.699, 11.765], [3.599, 5.398, 11.765], [5.398, 8.097, 11.765], [4.498, 0.9, 11.765], [6.298, 3.599, 11.765], [3.149, 7.647, 11.753], [4.948, 10.346, 11.753], [2.249, 0.45, 11.753], [4.048, 3.149, 11.753], [5.848, 5.848, 11.753], [7.647, 8.547, 11.753], [9.446, 11.246, 11.753], [6.747, 1.35, 11.753], [8.547, 4.048, 11.753], [10.346, 6.747, 11.753], [0.45, 9.446, 11.753], [11.246, 2.249, 11.753], [1.35, 4.948, 11.753], [5.848, 5.848, 9.411], [7.647, 8.547, 9.411], [4.948, 10.346, 9.411], [6.747, 1.35, 9.411], [8.547, 4.048, 9.411], [10.346, 6.747, 9.411], [0.45, 9.446, 9.411], [9.446, 11.246, 9.411], [11.246, 2.249, 9.411], [1.35, 4.948, 9.411], [3.149, 7.647, 9.411], [2.249, 0.45, 9.411], [4.048, 3.149, 9.411], [0.9, 7.197, 9.369], [2.699, 9.896, 9.369], [0.0, 11.695, 9.369], [1.799, 2.699, 9.369], [3.599, 5.398, 9.369], [5.398, 8.097, 9.369], [7.197, 10.796, 9.369], [4.498, 0.9, 9.369], [6.298, 3.599, 9.369], [8.097, 6.298, 9.369], [9.896, 8.996, 9.369], [8.996, 1.799, 9.369], [10.796, 4.498, 9.369], [3.599, 5.398, 7.084], [5.398, 8.097, 7.084], [2.699, 9.896, 7.084], [4.498, 0.9, 7.084], [6.298, 3.599, 7.084], [8.097, 6.298, 7.084], [9.896, 8.996, 7.084], [7.197, 10.796, 7.084], [8.996, 1.799, 7.084], [10.796, 4.498, 7.084], [0.9, 7.197, 7.084], [11.695, 11.695, 7.084], [1.799, 2.699, 7.084], [10.346, 6.747, 7.0], [0.45, 9.446, 7.0], [9.446, 11.246, 7.0], [11.246, 2.249, 7.0], [1.35, 4.948, 7.0], [3.149, 7.647, 7.0], [4.948, 10.346, 7.0], [2.249, 0.45, 7.0], [4.048, 3.149, 7.0], [5.848, 5.848, 7.0], [7.647, 8.547, 7.0], [6.747, 1.35, 7.0], [8.547, 4.048, 7.0]]}, "structure_after_dft": {"cell_A": [[11.695, 0.0, 0.0], [0.0, 11.695, 0.0], [0.0, 0.0, 32.44]], "symbols": ["Bi", "Br", "Bi", "O", "O", "Br", "Bi", "Br", "Bi", "O", "O", "Br", "Bi", "Br", "Bi", "O", "O", "Br", "Bi", "Br", "Bi", "O", "O", "Br", "Bi", "Br", "Bi", "O", "O", "Br", "Bi", "Br", "Bi", "O", "O", "Br", "Bi", "Br", "Bi", "O", "O", "Br", "Bi", "Br", "Bi", "O", "O", "Br", "Bi", "Br", "Bi", "O", "O", "Br", "Zr", "Zr", "Zr", "Zr", "Zr", "Zr", "Zr", "Zr", "Zr", "Zr", "Zr", "Zr", "Zr", "C", "C", "C", "C", "C", "C", "C", "C", "C", "C", "C", "C", "C", "Zr", "Zr", "Zr", "Zr", "Zr", "Zr", "Zr", "Zr", "Zr", "Zr", "Zr", "Zr", "Zr", "C", "C", "C", "C", "C", "C", "C", "C", "C", "C", "C", "C", "C", "Zr", "Zr", "Zr", "Zr", "Zr", "Zr", "Zr", "Zr", "Zr", "Zr", "Zr", "Zr", "Zr", "C", "C", "C", "C", "C", "C", "C", "C", "C", "C", "C", "C", "C", "Zr", "Zr", "Zr", "Zr", "Zr", "Zr", "Zr", "Zr", "Zr", "Zr", "Zr", "Zr", "Zr", "C", "C", "C", "C", "C", "C", "C", "C", "C", "C", "C", "C", "C", "Zr", "Zr", "Zr", "Zr", "Zr", "Zr", "Zr", "Zr", "Zr", "Zr", "Zr", "Zr", "Zr", "C", "C", "C", "C", "C", "C", "C", "C", "C", "C", "C", "C", "C"], "positions_A": [[0.08, -0.069, 23.814], [2.013, 1.873, 25.404], [2.041, 1.876, 21.325], [0.072, 1.877, 22.549], [2.024, -0.065, 22.545], [0.069, -0.06, 19.651], [0.079, 3.83, 23.825], [2.021, 5.784, 25.411], [2.026, 5.771, 21.332], [0.081, 5.78, 22.575], [2.019, 3.83, 22.567], [0.023, 3.858, 19.69], [0.08, 7.728, 23.822], [2.023, 9.69, 25.403], [2.025, 9.665, 21.324], [0.085, 9.679, 22.541], [2.034, 7.743, 22.562], [0.15, 7.697, 19.677], [3.976, -0.07, 23.822], [5.918, 1.865, 25.408], [5.934, 1.881, 21.332], [3.963, 1.884, 22.567], [5.926, -0.072, 22.574], [3.995, 0.002, 19.683], [3.976, 3.831, 23.829], [5.931, 5.783, 25.418], [5.925, 5.779, 21.337], [3.972, 5.787, 22.589], [5.921, 3.823, 22.591], [3.954, 3.909, 19.751], [3.98, 7.729, 23.828], [5.93, 9.686, 25.41], [5.922, 9.677, 21.33], [3.976, 9.687, 22.56], [5.935, 7.736, 22.587], [4.069, 7.756, 19.731], [7.876, -0.071, 23.822], [9.83, 1.864, 25.405], [9.832, 1.893, 21.326], [7.877, 1.869, 22.566], [9.827, -0.077, 22.545], [7.834, -0.127, 19.682], [7.874, 3.828, 23.829], [9.838, 5.776, 25.41], [9.822, 5.784, 21.331], [7.885, 5.772, 22.589], [9.822, 3.816, 22.567], [7.798, 3.795, 19.745], [7.878, 7.726, 23.828], [9.836, 9.678, 25.403], [9.815, 9.683, 21.324], [7.89, 9.672, 22.56], [9.837, 7.73, 22.56], [7.912, 7.637, 19.729], [0.897, 7.202, 16.463], [2.699, 9.895, 16.421], [0.0, -0.001, 16.482], [1.8, 2.699, 16.424], [3.598, 5.393, 16.442], [5.392, 8.098, 16.447], [7.202, 10.798, 16.46], [4.494, 0.897, 16.459], [6.302, 3.598, 16.444], [8.098, 6.303, 16.448], [9.895, 8.997, 16.42], [8.997, 1.801, 16.423], [10.798, 4.494, 16.455], [7.644, 8.558, 16.472], [9.451, 11.243, 16.483], [6.744, 1.358, 16.496], [8.557, 4.052, 16.469], [10.337, 6.744, 16.493], [0.452, 9.449, 16.484], [2.247, 0.453, 16.486], [11.242, 2.246, 16.485], [1.359, 4.951, 16.493], [3.137, 7.646, 16.471], [4.952, 10.336, 16.491], [4.05, 3.138, 16.469], [5.848, 5.846, 16.51], [10.346, 6.747, 14.118], [0.45, 9.446, 14.118], [9.446, 11.246, 14.118], [11.246, 2.249, 14.118], [1.35, 4.948, 14.118], [3.149, 7.647, 14.118], [4.948, 10.346, 14.118], [2.249, 0.45, 14.118], [4.048, 3.149, 14.118], [5.848, 5.848, 14.118], [7.647, 8.547, 14.118], [6.747, 1.35, 14.118], [8.547, 4.048, 14.118], [5.398, 8.097, 14.149], [7.197, 10.796, 14.149], [4.498, 0.9, 14.149], [6.298, 3.599, 14.149], [8.097, 6.298, 14.149], [9.896, 8.996, 14.149], [11.695, 0.0, 14.149], [8.996, 1.799, 14.149], [10.796, 4.498, 14.149], [0.9, 7.197, 14.149], [2.699, 9.896, 14.149], [1.799, 2.699, 14.149], [3.599, 5.398, 14.149], [8.097, 6.298, 11.756], [9.896, 8.996, 11.756], [7.197, 10.796, 11.756], [8.996, 1.799, 11.756], [10.796, 4.498, 11.756], [0.9, 7.197, 11.756], [2.699, 9.896, 11.756], [0.0, 0.0, 11.756], [1.799, 2.699, 11.756], [3.599, 5.398, 11.756], [5.398, 8.097, 11.756], [4.498, 0.9, 11.756], [6.298, 3.599, 11.756], [3.149, 7.647, 11.75], [4.948, 10.346, 11.75], [2.249, 0.45, 11.75], [4.048, 3.149, 11.75], [5.848, 5.848, 11.75], [7.647, 8.547, 11.75], [9.446, 11.246, 11.75], [6.747, 1.35, 11.75], [8.547, 4.048, 11.75], [10.346, 6.747, 11.75], [0.45, 9.446, 11.75], [11.246, 2.249, 11.75], [1.35, 4.948, 11.75], [5.848, 5.848, 9.394], [7.647, 8.547, 9.394], [4.948, 10.346, 9.394], [6.747, 1.35, 9.394], [8.547, 4.048, 9.394], [10.346, 6.747, 9.394], [0.45, 9.446, 9.394], [9.446, 11.246, 9.394], [11.246, 2.249, 9.394], [1.35, 4.948, 9.394], [3.149, 7.647, 9.394], [2.249, 0.45, 9.394], [4.048, 3.149, 9.394], [0.9, 7.197, 9.355], [2.699, 9.896, 9.355], [0.0, 11.695, 9.355], [1.799, 2.699, 9.355], [3.599, 5.398, 9.355], [5.398, 8.097, 9.355], [7.197, 10.796, 9.355], [4.498, 0.9, 9.355], [6.298, 3.599, 9.355], [8.097, 6.298, 9.355], [9.896, 8.996, 9.355], [8.996, 1.799, 9.355], [10.796, 4.498, 9.355], [3.599, 5.398, 7.074], [5.398, 8.097, 7.074], [2.699, 9.896, 7.074], [4.498, 0.9, 7.074], [6.298, 3.599, 7.074], [8.097, 6.298, 7.074], [9.896, 8.996, 7.074], [7.197, 10.796, 7.074], [8.996, 1.799, 7.074], [10.796, 4.498, 7.074], [0.9, 7.197, 7.074], [11.695, 11.695, 7.074], [1.799, 2.699, 7.074], [10.346, 6.747, 7.006], [0.45, 9.446, 7.006], [9.446, 11.246, 7.006], [11.246, 2.249, 7.006], [1.35, 4.948, 7.006], [3.149, 7.647, 7.006], [4.948, 10.346, 7.006], [2.249, 0.45, 7.006], [4.048, 3.149, 7.006], [5.848, 5.848, 7.006], [7.647, 8.547, 7.006], [6.747, 1.35, 7.006], [8.547, 4.048, 7.006]]}}], "notes_on_the_results": {"notes": ["in the slab's own method the sheet's conduction edge lies at −0.38 eV from the Fermi level, so with 0.1 eV of smearing electrons enter that band and hold the Fermi level there; the electron barrier uses HSE06's edge with its spin–orbit shift, which lies at −0.18 eV from that one", "a negative electron barrier means that there is none, and its size is overstated, by up to 0.18 eV, since in the slab's own method, which has no spin–orbit coupling, that band begins to fill so much later", "some of the sheet's atoms lie about a bond's length from the contact's, so mixed states may lie in its gap"]}, "run_times": ["starting structure from the learned potential PET-MAD, 2 runs (158 to 184 atoms): 106 to 112 s each on 16 vCPUs (AMD EPYC).", "r²SCAN+rVV10 relaxation in our DFT code, 2 runs (158 to 184 atoms): 428 to 1,143 s each on 60 vCPUs (AMD EPYC).", "r²SCAN+rVV10 single point in our DFT code, 2 runs (158 to 184 atoms): 242 to 558 s each on 60 vCPUs (AMD EPYC).", "r²SCAN+rVV10 single points on the whole and its two parts in our DFT code, 2 runs (158 to 184 atoms): 339 to 441 s each on 60 vCPUs (AMD EPYC).", "HSE06 run on the free sheet of BiOBr for its spin–orbit shifts, without the coupling, started from r²SCAN, in our DFT code (6 atoms): 557 s on 16 vCPUs (Intel Xeon).", "HSE06 run on the free sheet of BiOBr for its spin–orbit shifts, with the coupling, started from r²SCAN, in our DFT code (6 atoms): 3,389 s on 16 vCPUs (Intel Xeon)."]}